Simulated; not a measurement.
{"material": "amorphous SiO₂/largely crystalline HfO₂ with an oxide layer of 75% Sc and 25% Zr", "family": "dipole layers between amorphous silica and largely crystalline hafnia", "design": {"dopant": "Sc", "codopant": "Zr", "share": 25}, "added_cations_1e14_per_cm2": {"Sc": 5.44, "Zr": 1.81}, "method": "Learned potentials made this structure. NEP89 quenched the two films, and PET-MAD relaxed them, and then, with every mass set to 25 u, melted the middle of the stack at 5000 K, held it at 3200 K for 4.5 ps, cooled it to 1400 K in 9 ps and then to 100 K, and relaxed it. r²SCAN at 500 eV (PAW, Γ point, dipole correction) then relaxed it for up to 12 steps, towards 0.12 eV/Å. Atoms tagged 0 stayed where the potentials put them, and those tagged 2 moved as one body. The undoped stacks' and crystalline oxides' values were calculated beforehand in the DFT code, with the same PAW files. A threshold shift is the vacuum step of a blank, which is the same stack with a layer of HfO₂, less this stack's.", "check_against_measurements": "This method missed its check: for six elements, differences between mean shifts were 0.32 V off, where 0.25 was allowed and predicting no change gives 0.44. That supports a large change's direction, and not its size. The other quantities are unchecked. Measured with Sc alone, in other stacks: −0.05 V for a whole film of its oxide, with fixed charge taken out (Adachi et al., ECS Transactions 11(4), 157, 2007). No measured shift was compared for Zr.", "limits": "There is no silicon channel, gate metal or fixed charge, and the layer was put at the interface by hand. The potentials have no explicit long-range electrostatics. PET-MAD's energies favour large dipoles more than r²SCAN's do, so it probably exaggerates differences between layers. The slab's free faces can set its gap. The melt's height is fixed by an assumed volume for each oxide, which the added thickness mostly repeats.", "note": "This is one small glass. Its step scatters from glass to glass by 0.6 to 1.2 V, depending on the layer, so only the mean of many is a prediction. A state's shares are as the DFT code divides it among the atoms, and another division would give other shares.", "zero_of_the_shifts": "The blank only adds HfO₂ to HfO₂, which should shift nothing, yet its vacuum step lies 0.26 ± 0.05 V from that of the stack with no layer, for an unknown cause. So the zero of these shifts is unsure by about that much, and those from the blank were mostly more negative than the measured ones. This layer's mean shift is negative from the blank and positive from the stack with no layer, so the calculation doesn't show which way it moves a threshold.", "threshold_shift_of_all_cells_V": {"mean": -0.124, "standard_error": 0.065, "cells": 127, "mean_from_the_stack_with_no_layer": 0.14}, "r2SCAN": {"vacuum_step_hafnia_less_silica_eV": -2.527, "slab_gap_eV": 3.982, "highest_filled_state_shares": {"O": 0.95, "Si": 0.01, "Hf": 0.01, "Sc": 0.02, "Zr": 0.01}, "lowest_empty_state_shares": {"O": 0.39, "Si": 0.0, "Hf": 0.61, "Sc": 0.0, "Zr": 0.0}, "threshold_shift_V": 0.583, "largest_force_left_eV_per_angstrom": 0.092, "dopants": {"Sc": {"effective_coordination_number": 4.87, "oxygen_bond_angstrom": 2.072, "share_of_its_oxygens_on_Si": 0.35, "share_of_its_oxygens_on_Hf": 0.74}, "Zr": {"effective_coordination_number": 4.5, "oxygen_bond_angstrom": 2.039, "share_of_its_oxygens_on_Si": 0.4, "share_of_its_oxygens_on_Hf": 0.6}}, "Si_O_Si_bridges": 40, "oxygens_on_one_Si": 16, "O_O_bonds": 0}, "structure_from_the_learned_potentials": {"cell_angstrom": [10.5, 10.5, 29.0], "elements": "O O O O O Si Si O Si Si Si Si O O O O O O Si O O O Si O Si Si O Si Si O O O O O O Si O O O O Si O O O O Si Si Si O O O Si Si Si O O O O O O O Si O O O Si O O Si Si O O Hf Hf O Hf Hf O Hf O O O O O Hf O O O O Hf O O Hf Hf Hf Hf Hf O Hf O O Hf Hf O O O O O O O O Hf O O Hf O Hf O O O O O Hf O O Hf O O O O O Hf O O O O Hf O Hf O O O Hf O O O Sc Sc O O O Sc O O O Sc O Sc Zr O Zr Sc O O O", "tags": "111000101010110100111100010011000101110011101011010100111101110001110000212121122211121111122121111122212111222222222221211111122122211121121222111111111111111111111", "positions_angstrom": [[7.367, 0.292, 10.327], [0.978, 7.932, 9.555], [9.819, 0.033, 13.208], [3.056, 2.138, 5.406], [9.836, 2.84, 7.699], [6.588, 8.017, 8.656], [7.655, 6.49, 10.972], [6.633, 6.939, 7.452], [2.588, 8.199, 9.371], [5.746, 5.693, 6.964], [5.455, 4.358, 11.11], [9.728, 3.36, 6.145], [0.412, 2.621, 12.139], [3.902, 2.063, 14.122], [7.892, 8.933, 8.501], [2.942, 2.126, 11.562], [4.562, 0.267, 6.574], [6.863, 2.815, 7.639], [3.823, 6.835, 11.789], [5.25, 0.913, 11.996], [7.754, 1.454, 12.745], [6.566, 7.409, 10.151], [1.737, 2.535, 6.24], [1.404, 1.349, 7.316], [3.181, 6.99, 6.819], [0.114, 6.554, 9.882], [0.522, 5.616, 8.648], [4.098, 9.515, 7.44], [0.031, 9.72, 11.992], [0.446, 4.639, 18.106], [2.936, 9.624, 8.592], [5.341, 8.984, 8.329], [10.031, 4.957, 6.27], [1.341, 0.096, 11.615], [1.696, 6.51, 6.418], [1.388, 1.694, 11.25], [0.48, 8.254, 12.542], [3.296, 8.015, 10.801], [3.284, 7.019, 8.454], [5.412, 4.876, 8.325], [0.262, 1.602, 16.231], [0.756, 1.771, 9.736], [4.289, 5.491, 10.984], [1.871, 3.975, 7.009], [8.331, 4.126, 13.976], [6.883, 3.196, 6.044], [0.99, 6.711, 12.69], [4.272, 2.118, 12.52], [3.531, 8.483, 6.318], [0.607, 5.95, 11.306], [0.426, 2.668, 5.284], [2.967, 7.966, 16.306], [5.512, 3.273, 8.439], [0.095, 1.511, 8.272], [9.591, 9.621, 10.636], [5.053, 7.366, 12.636], [8.993, 6.584, 10.004], [5.573, 3.86, 16.221], [6.562, 4.777, 5.915], [6.946, 9.599, 12.871], [6.769, 6.413, 15.066], [8.591, 10.084, 9.419], [9.449, 0.382, 8.174], [4.343, 6.039, 6.239], [8.344, 2.953, 5.437], [6.805, 0.434, 11.885], [5.43, 3.103, 10.027], [2.195, 6.579, 16.651], [0.892, 5.282, 7.11], [4.426, 1.811, 6.197], [4.299, 2.592, 7.62], [5.72, 2.302, 5.349], [7.423, 1.761, 23.286], [0.333, 3.02, 19.542], [2.17, 0.618, 23.705], [0.332, 8.134, 19.514], [3.922, 1.768, 23.285], [5.593, 8.852, 19.962], [8.161, 10.317, 14.39], [2.167, 5.871, 23.713], [0.42, 3.021, 21.707], [9.17, 8.311, 23.654], [9.138, 5.25, 16.212], [3.535, 8.776, 17.72], [4.0, 2.541, 19.711], [5.675, 0.617, 23.708], [5.77, 4.195, 19.951], [5.699, 1.592, 19.727], [2.27, 9.385, 19.967], [7.449, 2.719, 19.609], [9.243, 1.709, 19.992], [0.418, 5.546, 21.898], [3.918, 7.021, 23.283], [2.375, 0.011, 17.865], [9.171, 9.679, 22.176], [5.736, 4.995, 18.048], [7.494, 8.22, 19.528], [7.082, 6.566, 18.395], [9.045, 5.632, 18.296], [1.932, 6.834, 19.485], [9.168, 5.869, 23.716], [0.419, 1.764, 23.286], [5.672, 9.682, 22.18], [7.637, 1.556, 17.978], [5.67, 5.873, 23.712], [10.104, 7.381, 17.673], [4.205, 7.832, 15.336], [2.166, 4.06, 20.031], [7.423, 0.296, 21.888], [5.67, 3.059, 23.66], [9.171, 3.056, 23.668], [2.169, 9.685, 22.177], [2.167, 8.312, 23.649], [0.419, 8.272, 21.696], [7.421, 7.018, 23.285], [0.419, 0.299, 21.89], [9.17, 4.428, 22.193], [7.43, 3.019, 21.707], [5.666, 8.314, 23.655], [9.783, 0.288, 16.005], [3.921, 8.273, 21.697], [10.429, 2.014, 17.779], [2.429, 5.233, 18.202], [4.265, 6.293, 18.574], [10.357, 2.781, 15.191], [6.347, 0.399, 16.98], [6.944, 5.005, 11.034], [7.425, 8.268, 21.698], [3.919, 5.545, 21.9], [1.867, 1.282, 16.299], [3.924, 0.299, 21.892], [5.67, 4.433, 22.19], [2.172, 3.059, 23.66], [7.549, 9.543, 18.013], [9.187, 4.23, 19.98], [4.362, 1.02, 17.151], [0.418, 7.02, 23.282], [9.184, 6.93, 19.905], [3.754, 7.975, 19.627], [9.169, 0.612, 23.706], [9.175, 9.455, 20.05], [7.422, 5.545, 21.899], [2.167, 4.432, 22.189], [3.922, 3.021, 21.703], [2.328, 1.52, 19.216], [2.592, 6.552, 12.842], [9.189, 0.365, 18.506], [7.569, 3.587, 15.736], [5.106, 3.525, 12.457], [1.842, 9.068, 15.93], [8.9, 8.432, 14.901], [10.364, 8.746, 16.215], [7.587, 4.077, 17.956], [7.329, 1.498, 15.475], [2.309, 4.041, 16.234], [8.57, 6.249, 14.263], [3.949, 3.748, 18.111], [0.519, 4.791, 15.655], [3.78, 2.714, 15.983], [0.286, 6.018, 14.013], [5.907, 7.943, 14.291], [9.349, 2.58, 13.223], [0.488, 9.762, 18.132], [6.459, 9.598, 15.486], [8.027, 6.906, 12.472]]}, "structure_after_r2SCAN": {"cell_angstrom": [10.5, 10.5, 29.0], "elements": "O O O O O Si Si O Si Si Si Si O O O O O O Si O O O Si O Si Si O Si Si O O O O O O Si O O O O Si O O O O Si Si Si O O O Si Si Si O O O O O O O Si O O O Si O O Si Si O O Hf Hf O Hf Hf O Hf O O O O O Hf O O O O Hf O O Hf Hf Hf Hf Hf O Hf O O Hf Hf O O O O O O O O Hf O O Hf O Hf O O O O O Hf O O Hf O O O O O Hf O O O O Hf O Hf O O O Hf O O O Sc Sc O O O Sc O O O Sc O Sc Zr O Zr Sc O O O", "tags": "111000101010110100111100010011000101110011101011010100111101110001110000212121122211121111122121111122212111222222222221211111122122211121121222111111111111111111111", "positions_angstrom": [[7.408, 0.344, 10.193], [0.979, 7.946, 9.534], [9.914, 0.121, 13.069], [3.056, 2.138, 5.406], [9.836, 2.84, 7.699], [6.588, 8.017, 8.656], [7.635, 6.508, 10.956], [6.633, 6.939, 7.452], [2.592, 8.203, 9.359], [5.746, 5.693, 6.964], [5.481, 4.355, 11.078], [9.728, 3.36, 6.145], [0.619, 2.671, 12.093], [3.922, 1.903, 13.907], [7.892, 8.933, 8.501], [3.061, 2.14, 11.334], [4.562, 0.267, 6.574], [6.863, 2.815, 7.639], [3.871, 6.814, 11.728], [5.307, 0.884, 11.818], [7.804, 1.463, 12.574], [6.551, 7.413, 10.14], [1.737, 2.535, 6.24], [1.404, 1.349, 7.316], [3.181, 6.99, 6.819], [0.118, 6.572, 9.862], [0.522, 5.616, 8.648], [4.098, 9.515, 7.44], [0.129, 9.764, 11.886], [0.596, 4.564, 17.776], [2.936, 9.624, 8.592], [5.341, 8.984, 8.329], [10.031, 4.957, 6.27], [1.45, 0.112, 11.497], [1.696, 6.51, 6.418], [1.501, 1.714, 11.152], [0.575, 8.313, 12.484], [3.307, 8.008, 10.783], [3.284, 7.019, 8.454], [5.412, 4.876, 8.325], [0.355, 1.523, 15.93], [0.735, 1.804, 9.716], [4.283, 5.45, 10.928], [1.871, 3.975, 7.009], [8.45, 4.1, 13.721], [6.883, 3.196, 6.044], [1.074, 6.769, 12.628], [4.343, 2.082, 12.341], [3.531, 8.483, 6.318], [0.641, 5.982, 11.282], [0.426, 2.668, 5.284], [3.127, 7.914, 15.977], [5.512, 3.273, 8.439], [0.095, 1.511, 8.272], [9.628, 9.629, 10.589], [5.157, 7.298, 12.507], [9.002, 6.612, 10.037], [5.683, 3.755, 15.916], [6.562, 4.777, 5.915], [7.045, 9.592, 12.669], [6.888, 6.288, 15.008], [8.62, 10.079, 9.374], [9.449, 0.382, 8.174], [4.343, 6.039, 6.239], [8.344, 2.953, 5.437], [6.859, 0.442, 11.732], [5.484, 3.091, 10.02], [2.354, 6.545, 16.374], [0.892, 5.282, 7.11], [4.426, 1.811, 6.197], [4.299, 2.592, 7.62], [5.72, 2.302, 5.349], [7.576, 1.646, 22.932], [0.509, 2.914, 19.201], [2.323, 0.502, 23.351], [0.483, 8.052, 19.161], [4.075, 1.653, 22.931], [5.748, 8.792, 19.63], [8.222, 10.309, 14.199], [2.32, 5.756, 23.359], [0.572, 2.906, 21.352], [9.323, 8.196, 23.3], [9.248, 5.145, 15.96], [3.682, 8.738, 17.387], [4.138, 2.464, 19.343], [5.828, 0.502, 23.354], [5.903, 4.1, 19.61], [5.836, 1.504, 19.326], [2.42, 9.326, 19.628], [7.606, 2.635, 19.262], [9.399, 1.621, 19.672], [0.57, 5.431, 21.544], [4.07, 6.906, 22.929], [2.506, -0.047, 17.525], [9.323, 9.564, 21.822], [5.877, 4.941, 17.696], [7.645, 8.138, 19.19], [7.232, 6.478, 18.114], [9.179, 5.542, 18.012], [2.093, 6.775, 19.17], [9.32, 5.754, 23.362], [0.572, 1.649, 22.932], [5.824, 9.567, 21.826], [7.806, 1.486, 17.656], [5.822, 5.758, 23.358], [10.242, 7.29, 17.341], [4.402, 7.736, 15.08], [2.326, 3.991, 19.703], [7.575, 0.181, 21.534], [5.822, 2.944, 23.306], [9.324, 2.941, 23.314], [2.322, 9.57, 21.822], [2.32, 8.197, 23.295], [0.572, 8.157, 21.342], [7.573, 6.903, 22.931], [0.572, 0.184, 21.536], [9.322, 4.313, 21.839], [7.582, 2.904, 21.353], [5.819, 8.198, 23.301], [9.87, 0.212, 15.758], [4.074, 8.158, 21.342], [10.548, 1.95, 17.47], [2.58, 5.19, 17.889], [4.425, 6.24, 18.254], [10.41, 2.719, 14.939], [6.427, 0.339, 16.769], [6.962, 5.016, 11.006], [7.578, 8.153, 21.344], [4.072, 5.43, 21.546], [1.952, 1.208, 15.98], [4.076, 0.184, 21.538], [5.823, 4.318, 21.836], [2.325, 2.944, 23.306], [7.68, 9.479, 17.709], [9.332, 4.135, 19.645], [4.429, 0.981, 16.928], [0.571, 6.905, 22.928], [9.351, 6.85, 19.589], [3.905, 7.918, 19.273], [9.322, 0.497, 23.352], [9.334, 9.365, 19.705], [7.575, 5.43, 21.545], [2.32, 4.317, 21.835], [4.075, 2.906, 21.349], [2.409, 1.489, 18.885], [2.661, 6.553, 12.808], [9.335, 0.279, 18.171], [7.674, 3.507, 15.463], [5.155, 3.506, 12.422], [2.002, 9.01, 15.576], [8.919, 8.399, 14.689], [10.515, 8.654, 15.875], [7.708, 3.997, 17.634], [7.386, 1.442, 15.241], [2.433, 3.987, 15.932], [8.673, 6.165, 14.143], [4.084, 3.708, 17.786], [0.629, 4.696, 15.432], [3.885, 2.658, 15.712], [0.356, 6.114, 13.951], [6.144, 7.841, 14.091], [9.449, 2.542, 12.985], [0.632, 9.663, 17.777], [6.506, 9.571, 15.269], [7.926, 6.96, 12.468]]}, "run_times": ["melt and quench of 2 cells with the learned potential PET-MAD, 64 runs (165 atoms): 1,986 to 4,777 s each on 4 vCPUs (AMD EPYC, Intel Xeon).", "r²SCAN relaxation, 128 runs (165 atoms): 116 to 967 s each on 16 vCPUs (AMD EPYC, Intel Xeon).", "HSE06 single point, 4 runs (165 atoms): 430 to 681 s each on 16 vCPUs (AMD EPYC)."]}